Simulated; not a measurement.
{"formula": "Cu2HgGeTeSe3", "space_group": "Cm", "property": "surface energy and work function", "of": {"face": "(1 1 0)", "terminations": ["Hg, with Te at 0.67 Å beneath it as cut", "Se, with Cu at 0.73 Å beneath it as cut"]}, "method": {"name": "r²SCAN+rVV10 on a slab", "program": "dft", "known_error": "In our r²SCAN tests, work functions were 0.2 eV too low on average and up to 0.7 (37 faces of 16 crystals), and five elements' mean surface energies within 21% of measurement; compounds' are untested."}, "notes": ["The surface stress is rough: in our test on one face of a metal, it went from 0.8 to 1.9 N/m with the mesh and the thickness.", "The cut breaks 5.4 Hg–Se (2.68 to 2.70 Å), 2.7 Cu–Se (2.41 Å) and 2.7 Cu–Te (2.54 Å) bonds per nm², for the two new faces together.", "The slab's two sides differ, so its energy and stress are their means, and any pair of numbers is in the order of the terminations.", "The slab is bare and stoichiometric. A learned potential (PET-OMat) chose its cut and starting positions, from which r²SCAN+rVV10 relaxed it, with its middle held. A reconstruction may have been missed, and no other thickness was tried.", "The values leave out spin–orbit coupling.", "The remaining notes are on the crystal's structure and ground state.", "r²SCAN+rVV10 puts Cu's and Ag's filled d levels too high, so such a compound's gap is typically 0.6 to 1.1 eV too narrow, and can close."], "caution": "Some of these results are doubtful; see the notes after them.", "values": {"mean_surface_energy_J_per_m2": 0.58, "work_function_eV": [4.94, 5.85], "mean_tensile_surface_stress_averaged_over_directions_N_per_m": 0.9, "outer_atoms_move_out_from_slab_middle_A": [{"Hg": -0.49}, {"Se": -0.2}]}, "structure": {"cell": {"a": 8.31, "b": 8.282, "c": 6.941, "beta": 126.05}, "sites": [["Cu", "4b", 0, 0.236, 0], ["Hg", "2a", 0.49, 0, 0.483], ["Ge", "2a", 0.9752, 0, 0.4796], ["Te", "2a", 0.3611, 0, 0.7716], ["Se", "2a", 0.8885, 0, 0.7549], ["Se", "4b", 0.3536, 0.2706, 0.2137]], "relaxed_in": "r²SCAN+rVV10", "starting_structure": "a calculated one from the Open Quantum Materials Database", "slab": {"atoms": 24, "thickness_A": 15.7, "surface_cell": {"a": 5.87, "b": 6.94, "gamma": 114.6}}}, "ground_state": {"method": "r²SCAN+rVV10", "program": "dft", "energy_above_hull_meV_per_atom": 25, "magnetic_order": "none"}, "notes_on_the_results": {"notes": ["Relaxing moves Hg atoms by up to 1.6 Å, so the values are of a face that has rearranged, and may no longer end as it was cut.", "Another cut of this face gives 0.5 J/m², as the mean of its two sides."]}, "run_times": {"this_property": ["The learned potential PET-OMat, first guess at the structure, which DFT may not use (8 atoms): 7 s on 4 vCPUs (Intel Xeon).", "The learned potential PET-OMat, screening and relaxations of candidate slabs, 3 runs (at most 112 atoms): from 58 s (1 face) to 6.8 min (13 faces) on 16 vCPUs (AMD EPYC), summing to 8.9 min.", "r²SCAN+rVV10 relaxation in a fixed cell, 5 runs (cell with vacuum): from 1.7 min (24 atoms, 42 k-points, 6 steps) to 4.1 min (48 atoms, 24 k-points, 8 steps) on 16 vCPUs (AMD EPYC), summing to 14 min.", "r²SCAN+rVV10 single point, 10 runs: from 38 s (8 atoms, 1,200 k-points) to 3.1 min (48 atoms, 40 k-points, cell with vacuum) on 16 vCPUs (AMD EPYC), summing to 17 min.", "r²SCAN+rVV10 single point with band energies, 3 runs (cell with vacuum): from 2.4 min (24 atoms, 100 k-points, bands at 38 k-points) to 4.9 min (48 atoms, 40 k-points, bands at 17 k-points) on 16 vCPUs (AMD EPYC), summing to 11 min.", "Together these used 13 vCPU-hours.", "These runs were for 5 cuts of its faces together."]}}